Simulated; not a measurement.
{"formula": "La2Ta2O5Se2", "space_group": "I4/mmm", "property": "a calculation that gave no result", "of": {"calculation": "magnetocrystalline anisotropy", "settings": {"functional": "r2SCAN", "self-consistent": false}}, "method": {"name": "magnetocrystalline anisotropy, for the crystal as relaxed in r²SCAN", "program": "dft"}, "notes": ["The remaining notes are on the crystal's structure and ground state.", "Without a U, r²SCAN can turn an insulating oxide or halide with moments into a metal.", "r²SCAN can give a metal moments that are too large, or that the real one lacks, and can choose the wrong order."], "caution": "The crystal's structure or ground state is in some doubt; see the notes after the results.", "structure": {"cell": {"a": 4.086, "c": 23.465}, "sites": [["La", "4e", 0, 0, 0.3419], ["Ta", "4e", 0, 0, 0.0804], ["O", "2a", 0, 0, 0], ["O", "8g", 0, 0.5, 0.0904], ["Se", "4e", 0, 0, 0.2005]], "relaxed_in": "r²SCAN", "starting_structure": "a calculated one from the Alexandria database"}, "ground_state": {"method": "r²SCAN", "program": "dft", "energy_above_hull_meV_per_atom": 125, "magnetic_order": "ferromagnetic", "kind_of_order_is_decided_in_this_method": false}, "notes_on_the_results": {"notes": ["The anisotropy is not settled, since the spins' response to spin–orbit coupling could not be solved.", "The remaining notes are on the crystal's structure and ground state.", "The magnetic order is undecided, since the lowest states are too close to rank with confidence.", "The moments vanish in a run with spin–orbit coupling, so the magnetic order that is given may exist only without it."]}, "run_times": {"this_calculation": ["r²SCAN single point with force-theorem magnetic anisotropy, stopped by an error (11 atoms, 243 k-points, spin-polarised): 27 s on 16 vCPUs (Intel Xeon)."]}}